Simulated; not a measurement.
{"formula": "TlGeBrF6", "space_group": "P1", "property": "relaxed structure and formation energy", "method": {"name": "r²SCAN", "program": "our DFT code", "known_error": "On oxides and halides in our tests, it missed measured formation enthalpies by 0.07 eV per atom and volumes by 1% on average. Its competing phases and elements may have used any of our builds. Put on one zero, their energies agreed within 0.13 meV per atom in nine of ten, but about one magnetic run in fifty ended in another state."}, "notes": ["A learned potential took the relaxation's first steps, and DFT finished it. No distortion of lower symmetry was looked for, except any that an order of spins or orbitals brings, so the crystal may be unstable against one.", "The values with spin–orbit coupling rest on a further run, with no atom moved. All the others leave it out. In our tests on six compounds, our DFT code and VASP differed by 0.01 eV per atom on average in the coupling's effect on the formation energy.", "The hull is built from a list of measured and predicted phases of these elements, in the same method. Most of those were relaxed by a learned potential and then loosely by DFT, which in a few left the potential's cell as it was.", "Without spin–orbit coupling, which lowers free atoms of Tl, Pb, Bi and Po, the cohesive energy is too high.", "A label such as F1 counts that element's sites, in the structure's order.", "Our list of phases has no other structure of this formula, so none was compared.", "The gap of a halide in r²SCAN is typically 25 to 35% too narrow, by our tests."], "values": {"formation_energy_eV_per_atom": -2.102, "energy_above_hull_meV_per_atom": 49, "cohesive_energy_eV_per_atom": 3.5, "band_gap_eV": 1.33, "gap_is_direct": false, "least_direct_gap_eV": 1.4, "density_g_per_cm3": 5.65, "volume_Å3_per_atom": 15.37, "magnetic_order": "none", "formation_energy_with_spin_orbit_eV_per_atom": -2.088, "band_gap_with_spin_orbit_eV": 1.32, "least_direct_gap_with_spin_orbit_eV": 1.41, "dimensions_of_bonding": 3, "is_polar": true, "nearest_neighbours_Å": {"Ge–F": 1.73, "Tl–F": 2.26, "Tl–Br": 2.63}, "neighbours": {"Tl": "5 F at 2.26 to 2.48 Å and 2 Br at 2.63 and 2.73 Å", "Ge": "6 F at 1.73 to 1.85 Å [GeF₆ octahedron, angles 82 to 96°]", "Br": "2 Tl at 2.63 and 2.73 Å (123° apart)", "F1, F2, F3, F5 and F6": "1 Ge at 1.79 to 1.85 Å and 1 Tl at 2.26 to 2.48 Å (Ge–F–Tl 105 to 150°)", "F4": "1 Ge at 1.73 Å"}, "shortest_distances_of_other_pairs_Å": {"Tl–Ge": 3.27}, "lowest_mixture_of_other_formulas": [{"formula": "TlGeF7", "space_group": "P2_1/c", "share_of_atoms": 0.5, "formation_energy_eV_per_atom": -2.35, "structure_is_by_analogy": true}, {"formula": "TlGeF5", "space_group": "C2/c", "share_of_atoms": 0.389, "formation_energy_eV_per_atom": -2.508, "structure_is_from": "Alexandria"}, {"formula": "Br2", "share_of_atoms": 0.111}], "energy_above_that_mixture_meV_per_atom": 49}, "structure": {"cell": {"a": 4.719, "b": 5.336, "c": 5.629, "alpha": 96.61, "beta": 90.49, "gamma": 100.69}, "sites": [["Tl", "1a", 0, 0, 0], ["Ge", "1a", 0.9475, 0.4363, 0.6463], ["Br", "1a", 0.4732, 0.9188, 0.2042], ["F", "1a", 0.0776, 0.3085, 0.369], ["F", "1a", 0.1602, 0.756, 0.6531], ["F", "1a", 0.2347, 0.3317, 0.8128], ["F", "1a", 0.658, 0.5201, 0.5049], ["F", "1a", 0.7468, 0.116, 0.701], ["F", "1a", 0.8359, 0.5542, 0.9456]], "relaxed_in": "r²SCAN", "before_relaxation": {"source": "a calculated one from the Alexandria database", "space_group": "P1", "cell": {"a": 4.809, "b": 5.491, "c": 5.721, "alpha": 96.61, "beta": 91.16, "gamma": 99.75}, "sites": [["Tl", "1a", 0, 0, 0], ["Ge", "1a", 0.943, 0.4392, 0.6494], ["Br", "1a", 0.4738, 0.926, 0.2069], ["F", "1a", 0.0733, 0.3017, 0.3779], ["F", "1a", 0.1556, 0.7511, 0.6516], ["F", "1a", 0.227, 0.3354, 0.8239], ["F", "1a", 0.6548, 0.5188, 0.5014], ["F", "1a", 0.7417, 0.1255, 0.71], ["F", "1a", 0.83, 0.5669, 0.9449]]}}, "notes_on_the_results": {"notes": ["Through its 2 Br and 5 F, Tl shares edges with 2 Ge, and corners with 2 Tl and 1 Ge. Through its 6 F, Ge shares edges with 2 Tl, and a corner with 1 Tl.", "The formation energy is relative to hcp Tl, diamond Ge, solid Br₂ and F₂ molecules.", "No moments survive from a start with parallel spins.", "The band gap is indirect, from a point near k = (0.42, −0.43, 0.16) to Γ. The least direct gap lies at Γ. Here k is in the reciprocal axes of the conventional cell."]}, "run_times": {"relaxation_and_ground_state": ["The learned potential PET-MAD, first guess at the structure, which DFT may not use (9 atoms): 19 s on 4 vCPUs (Intel Xeon).", "Our DFT code, r²SCAN single point, 2 runs (9 atoms): 9 s (48 k-points) and 22 s (80 k-points, spin-polarised) on 4 vCPUs (Intel Xeon).", "Our DFT code, r²SCAN relaxation, 3 runs (9 atoms): from 9 s (80 k-points, 6 steps) to 11 s (75 k-points, 5 steps) on 16 vCPUs, summing to 30 s.", "Our DFT code, r²SCAN single point with band energies (9 atoms, 75 k-points, bands at 235 k-points): 10 s on 16 vCPUs (Intel Xeon).", "Our DFT code, r²SCAN single point with band energies (9 atoms, 75 k-points, bands at 31 k-points): 14 s on 4 vCPUs (Intel Xeon).", "Our DFT code, r²SCAN+SOC single point with band energies (9 atoms, 48 k-points, bands at 14 k-points): 7 s on 16 vCPUs (AMD EPYC).", "Together these used 17 vCPU-minutes."]}}